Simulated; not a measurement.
{"material": "Pt(111) on Re-ended ReB₂(0001) (rhenium diboride structure)", "family": "metal films on borides", "design": {"metal": "Pt(111)", "substrate": "ReB2(0001):Re"}, "interface": "Pt(111) on Re-ended ReB₂(0001) (rhenium diboride structure)", "metal_structure": "fcc", "model": "A clean film on a clean face, at 0 K. It is strained to a common cell with at least six of its atoms to a layer, and never to a smaller one or a multiple of that, even where the two lattices match, so it usually meets the face at many different sites. The work of adhesion is the work to part them, or twice the metal's surface energy if that is less. The contact angle follows from it by the Young–Dupré equation.", "method": "r²SCAN+rVV10 with PAW at 450 eV, in the DFT code. The learned potential PET-MAD searched for the face's reconstruction and the film's placing, and DFT relaxed the lowest that it found, with the ceramic's lower half held and the film's outer layers rigid. There is no dipole correction. The metal's surface energy is for the film's own strain, by r²SCAN+rVV10, with its own PAW datasets and a smooth cutoff centred on 570 eV. The crystal was strained in the plane as the film is, and its planes' spacing was relaxed. A slab of eight such planes, with one cell in the plane and so no room to reconstruct, was relaxed, and counted from that crystal. With no strain that method gives 2.08 J/m², against 2.10 at 450 eV in the DFT code. Each material's crystal, the ceramic's surface energy and an insulator's band edges were calculated once beforehand, and aren't among this design's timed runs. The crystals and edges are from the DFT code, and a surface energy whose method isn't given above is from the DFT code.", "check_against_measurements": {"summary": "The work of adhesion was compared with published wetting, mostly read at second hand (Samsonov 1973, Passerone 2006 and 2007, and others). Nearly all is of liquid drops, whose works were divided by 0.78, the median ratio of the liquids' measured tensions to the calculated surface energies. On 18 pairs, changes were 1.21 J/m² off, against 1.36 for predicting none. All 18 were calculated to wet fully, though 13 were measured at over 90°, perhaps on oxidised faces. Each value is then twice the metal's surface energy, whatever the substrate. With one disputed pair, Cu on TiB₂, the method is no better than predicting no change. The height is unchecked. Those pairs are all on TiB₂, ZrB₂ and HfB₂, so the other borides are unchecked, as are films of Sb, Bi and compounds.", "properties": {"work of adhesion": {"bar": "missed, with an error in a change of 1.21 J/m² where at most 0.45 was allowed, and 55% of signs right where 80% were needed", "least_change_taken_as_resolved": "1.3 J/m²"}}}, "warnings": ["This face's ending names its highest atoms, or an ionic crystal's highest cation, which needn't make up its whole outer plane."], "caution": "Some of these results are doubtful; see the notes after them.", "work_of_adhesion_J_per_m2": 4.68, "work_to_part_J_per_m2": 5.94, "work_to_part_before_sides_relax_J_per_m2": 6.52, "work_to_part_by_PET_MAD_J_per_m2": 5.2, "given_back_as_sides_relax_J_per_m2": {"film": 0.51, "ceramic": 0.07}, "contact_angle_degrees": 0, "metal_surface_energy_J_per_m2": 2.34, "ceramic_surface_energy_mean_of_both_faces_J_per_m2": 4.27, "first_layer_above_highest_ceramic_atom_angstrom": 2.1, "first_layer_to_nearest_ceramic_atom": {"Pt–Re": {"least_angstrom": 2.66, "mean_angstrom": 2.68, "film_atoms": 7, "film_atoms_near_the_least": 7, "near_means_within_angstrom": 0.35}, "Pt–B": {"least_angstrom": 3.5, "mean_angstrom": 3.55, "film_atoms": 7, "film_atoms_near_the_least": 7, "near_means_within_angstrom": 0.35}}, "in_the_top_angstrom_of_a_cell_of_the_bare_face": "1 Re", "area_angstrom2": 50.9, "film_principal_strains": [0.0437, 0.0437], "angle_as_laid_between_film_shortest_in_plane_bond_and_face_shortest_repeat_degrees": 21.8, "k_mesh": [4, 4, 1], "crystals": ["ReB₂ is indexed in P63/mmc, with a = 2.897 Å, c = 7.457 Å, as DFT relaxed it. It started from the Crystallography Open Database's entry 2310090, which PET-MAD relaxed first."], "structure_relaxed_by_PET_MAD": {"cell_angstrom": [[-1.449, 7.527, 0.0], [-7.243, 2.509, 0.0], [0.0, 0.0, 32.817]], "elements": ["Re", "Re", "Re", "Re", "Re", "Re", "Re", "B", "B", "B", "B", "B", "B", "B", "B", "B", "B", "B", "B", "B", "B", "Re", "Re", "Re", "Re", "Re", "Re", "Re", "B", "B", "B", "B", "B", "B", "B", "B", "B", "B", "B", "B", "B", "B", "Re", "Re", "Re", "Re", "Re", "Re", "Re", "B", "B", "B", "B", "B", "B", "B", "B", "B", "B", "B", "B", "B", "B", "Re", "Re", "Re", "Re", "Re", "Re", "Re", "B", "B", "B", "B", "B", "B", "B", "B", "B", "B", "B", "B", "B", "B", "Pt", "Pt", "Pt", "Pt", "Pt", "Pt", "Pt", "Pt", "Pt", "Pt", "Pt", "Pt", "Pt", "Pt", "Pt", "Pt", "Pt", "Pt", "Pt", "Pt", "Pt", "Pt", "Pt", "Pt", "Pt", "Pt", "Pt", "Pt"], "positions_angstrom": [[-1.445, 4.178, 18.312], [-5.831, 6.683, 18.318], [-7.225, 4.18, 18.327], [-4.352, 4.165, 18.328], [-7.251, 9.199, 18.326], [-2.889, 1.699, 18.32], [-2.881, 6.656, 18.319], [-2.898, 3.346, 16.863], [-7.248, 5.847, 16.86], [-1.445, 0.827, 16.88], [-5.795, 3.339, 16.871], [-1.446, 5.847, 16.861], [-5.795, 8.365, 16.876], [-4.354, 5.848, 16.878], [-1.45, 4.178, 16.139], [-5.797, 6.689, 16.146], [-7.244, 4.175, 16.148], [-4.35, 4.179, 16.148], [-7.243, 9.198, 16.147], [-2.897, 1.669, 16.147], [-2.9, 6.686, 16.147], [-2.898, 3.343, 14.623], [-7.243, 5.851, 14.622], [-1.448, 0.833, 14.628], [-5.794, 3.343, 14.625], [-1.448, 5.852, 14.622], [-5.794, 8.362, 14.627], [-4.347, 5.852, 14.628], [-1.45, 4.18, 13.11], [-5.796, 6.689, 13.112], [-7.245, 4.179, 13.112], [-4.348, 4.18, 13.112], [-7.244, 9.198, 13.112], [-2.898, 1.671, 13.112], [-2.899, 6.689, 13.112], [-2.899, 3.344, 12.396], [-7.245, 5.853, 12.396], [-1.45, 0.835, 12.398], [-5.796, 3.344, 12.397], [-1.45, 5.854, 12.396], [-5.796, 8.362, 12.398], [-4.348, 5.854, 12.398], [-1.449, 4.182, 10.878], [-5.794, 6.691, 10.878], [-7.243, 4.182, 10.878], [-4.346, 4.182, 10.878], [-7.243, 9.2, 10.878], [-2.897, 1.673, 10.878], [-2.897, 6.691, 10.878], [-2.897, 3.345, 9.368], [-7.243, 5.854, 9.368], [-1.448, 0.836, 9.368], [-5.794, 3.345, 9.368], [-1.448, 5.854, 9.368], [-5.794, 8.363, 9.368], [-4.346, 5.854, 9.368], [-1.448, 4.182, 8.676], [-5.794, 6.69, 8.676], [-7.243, 4.182, 8.676], [-4.345, 4.182, 8.676], [-7.243, 9.2, 8.676], [-2.897, 1.672, 8.676], [-2.897, 6.69, 8.676], [-2.896, 3.345, 7.167], [-7.242, 5.854, 7.167], [-1.448, 0.836, 7.167], [-5.794, 3.345, 7.167], [-1.448, 5.854, 7.167], [-5.794, 8.363, 7.167], [-4.345, 5.854, 7.167], [-2.896, 5.017, 5.5], [-7.242, 7.526, 5.5], [-1.448, 2.508, 5.5], [-5.794, 5.017, 5.5], [-8.691, 10.036, 5.5], [-4.345, 2.508, 5.5], [-4.345, 7.526, 5.5], [-4.345, 4.181, 5.547], [-1.448, 4.181, 5.547], [-2.896, 1.672, 5.547], [-7.242, 4.181, 5.547], [-2.896, 6.69, 5.547], [-7.242, 9.199, 5.547], [-5.793, 6.69, 5.547], [-5.841, 13.385, 20.431], [-5.77, 8.393, 20.434], [-4.33, 10.896, 20.492], [-2.882, 8.33, 20.413], [-8.708, 13.372, 20.502], [-8.684, 8.339, 20.495], [-7.237, 10.857, 20.536], [-7.737, 12.384, 22.831], [-5.965, 7.64, 22.901], [-5.564, 10.487, 22.835], [-5.051, 13.429, 22.898], [-3.282, 8.818, 22.91], [-10.091, 14.153, 22.802], [-8.265, 9.551, 22.844], [-8.841, 11.041, 25.05], [-8.427, 13.908, 25.05], [-6.565, 9.249, 25.05], [-6.151, 12.116, 25.05], [-4.288, 7.457, 25.05], [-3.875, 10.324, 25.05], [-2.012, 5.664, 25.05], [-6.772, 13.67, 27.317], [-4.909, 9.01, 27.317], [-4.496, 11.877, 27.317], [-2.633, 7.218, 27.317], [-9.462, 12.594, 27.317], [-7.6, 7.934, 27.317], [-7.186, 10.802, 27.317]]}, "structure_relaxed_by_DFT": {"cell_angstrom": [[-1.449, 7.527, 0.0], [-7.243, 2.509, 0.0], [0.0, 0.0, 32.817]], "elements": ["Re", "Re", "Re", "Re", "Re", "Re", "Re", "B", "B", "B", "B", "B", "B", "B", "B", "B", "B", "B", "B", "B", "B", "Re", "Re", "Re", "Re", "Re", "Re", "Re", "B", "B", "B", "B", "B", "B", "B", "B", "B", "B", "B", "B", "B", "B", "Re", "Re", "Re", "Re", "Re", "Re", "Re", "B", "B", "B", "B", "B", "B", "B", "B", "B", "B", "B", "B", "B", "B", "Re", "Re", "Re", "Re", "Re", "Re", "Re", "B", "B", "B", "B", "B", "B", "B", "B", "B", "B", "B", "B", "B", "B", "Pt", "Pt", "Pt", "Pt", "Pt", "Pt", "Pt", "Pt", "Pt", "Pt", "Pt", "Pt", "Pt", "Pt", "Pt", "Pt", "Pt", "Pt", "Pt", "Pt", "Pt", "Pt", "Pt", "Pt", "Pt", "Pt", "Pt", "Pt"], "positions_angstrom": [[-1.445, 4.18, 18.287], [-5.806, 6.682, 18.289], [-7.225, 4.177, 18.296], [-4.356, 4.171, 18.297], [-7.244, 9.209, 18.296], [-2.897, 1.688, 18.287], [-2.884, 6.68, 18.289], [-2.896, 3.348, 16.843], [-7.243, 5.851, 16.842], [-1.446, 0.835, 16.848], [-5.793, 3.343, 16.844], [-1.445, 5.852, 16.842], [-5.794, 8.364, 16.847], [-4.346, 5.852, 16.848], [-1.447, 4.18, 16.116], [-5.793, 6.69, 16.12], [-7.242, 4.179, 16.121], [-4.346, 4.181, 16.121], [-7.241, 9.198, 16.12], [-2.895, 1.672, 16.12], [-2.896, 6.689, 16.121], [-2.897, 3.346, 14.603], [-7.242, 5.853, 14.603], [-1.448, 0.835, 14.604], [-5.794, 3.345, 14.603], [-1.447, 5.854, 14.603], [-5.794, 8.363, 14.604], [-4.345, 5.854, 14.604], [-1.448, 4.181, 13.108], [-5.794, 6.69, 13.109], [-7.243, 4.18, 13.108], [-4.346, 4.181, 13.108], [-7.242, 9.199, 13.108], [-2.896, 1.672, 13.109], [-2.897, 6.69, 13.109], [-2.897, 3.345, 12.372], [-7.243, 5.854, 12.372], [-1.448, 0.835, 12.373], [-5.794, 3.345, 12.372], [-1.448, 5.854, 12.372], [-5.794, 8.363, 12.373], [-4.346, 5.854, 12.373], [-1.449, 4.182, 10.878], [-5.794, 6.691, 10.878], [-7.243, 4.182, 10.878], [-4.346, 4.182, 10.878], [-7.243, 9.2, 10.878], [-2.897, 1.673, 10.878], [-2.897, 6.691, 10.878], [-2.897, 3.345, 9.368], [-7.243, 5.854, 9.368], [-1.448, 0.836, 9.368], [-5.794, 3.345, 9.368], [-1.448, 5.854, 9.368], [-5.794, 8.363, 9.368], [-4.346, 5.854, 9.368], [-1.448, 4.182, 8.676], [-5.794, 6.69, 8.676], [-7.243, 4.182, 8.676], [-4.345, 4.182, 8.676], [-7.243, 9.2, 8.676], [-2.897, 1.672, 8.676], [-2.897, 6.69, 8.676], [-2.896, 3.345, 7.167], [-7.242, 5.854, 7.167], [-1.448, 0.836, 7.167], [-5.794, 3.345, 7.167], [-1.448, 5.854, 7.167], [-5.794, 8.363, 7.167], [-4.345, 5.854, 7.167], [-2.896, 5.017, 5.5], [-7.242, 7.526, 5.5], [-1.448, 2.508, 5.5], [-5.794, 5.017, 5.5], [-8.691, 10.036, 5.5], [-4.345, 2.508, 5.5], [-4.345, 7.526, 5.5], [-4.345, 4.181, 5.547], [-1.448, 4.181, 5.547], [-2.896, 1.672, 5.547], [-7.242, 4.181, 5.547], [-2.896, 6.69, 5.547], [-7.242, 9.199, 5.547], [-5.793, 6.69, 5.547], [-5.787, 13.383, 20.363], [-5.786, 8.354, 20.363], [-4.353, 10.89, 20.404], [-2.906, 8.369, 20.353], [-8.692, 13.362, 20.41], [-8.673, 8.362, 20.405], [-7.243, 10.864, 20.46], [-7.779, 12.383, 22.762], [-5.972, 7.684, 22.835], [-5.554, 10.521, 22.764], [-5.098, 13.427, 22.835], [-3.266, 8.798, 22.844], [-10.098, 14.157, 22.718], [-8.26, 9.528, 22.774], [-8.851, 11.048, 24.952], [-8.437, 13.916, 24.952], [-6.575, 9.256, 24.952], [-6.161, 12.124, 24.952], [-4.298, 7.464, 24.952], [-3.884, 10.331, 24.952], [-2.022, 5.672, 24.952], [-6.782, 13.677, 27.219], [-4.919, 9.017, 27.219], [-4.505, 11.885, 27.219], [-2.643, 7.225, 27.219], [-9.472, 12.602, 27.219], [-7.61, 7.942, 27.219], [-7.196, 10.809, 27.219]]}, "work_of_adhesion_is_capped": "The calculated work to part is larger than the metal's own work of cohesion, so the work of adhesion is the latter. The work to part is the interface's, and a margin of under about 0.1 J/m² doesn't settle which would break first.", "notes_on_the_results": {"warnings": ["The first layer's atoms have moved sideways against one another by 1.0 Å in rms, so that layer has turned or rearranged under the rest of the film, and the results are for that structure. In PET-MAD this placing takes 5.20 J/m² to part, against a median of 5.20 for all 16.", "Relaxed from where they part, the two sides would give 6.38 J/m². The work to part is less, since a side lies lower when it's relaxed as it was first made.", "To fit the cell, the film's area is enlarged by over 5%. The metal's surface energy is that strained film's. The comparison with measurements used unstrained ones, so it doesn't test this one.", "The work to part, the contact angle and any cap on the work of adhesion are the strained film's too. A thick film or a drop would shed the strain, and its values would need a less strained cell."]}, "run_times": ["search of a film's placings with PET-MAD (112 atoms): 93 s on 16 vCPUs (Intel Xeon).", "r²SCAN+rVV10 relaxation of a slab, 5 runs (28 to 112 atoms): 50 to 492 s each on 16 vCPUs (AMD EPYC).", "r²SCAN+rVV10 relaxation of a metal's crystal and slab, 2 runs (8 atoms): 28 to 44 s each on 16 vCPUs (AMD EPYC, Intel Xeon)."]}